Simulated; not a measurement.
{"fragment": "CO", "formula": "CO", "face": "Ti₅Si₃(0001)", "about": "Part of a network of reactions for the thermal atomic layer deposition of Ti5Si3 on itself. The slab was cut from the crystal at rev-vdW-DF2's lattice (a = 7.444, c = 5.105 Å), and is 7.7 Å thick, with its lowest 53% of atoms held and Si and Ti outermost. In rev-vdW-DF2 it had the lowest surface energy of 13 endings of 3 low-index faces that aren't polar, each in its smallest cell, at chemical potentials midway between those of the film's equilibria with its two neighbouring solids. It's a magnet in rev-vdW-DF2, with up to 0.3 μB on an atom, and the learned potentials that proposed its structures take no spin. In rev-vdW-DF2's tests of this slab with Cl, CO and an adatom, a finer k-mesh than the energies' moved an energy of adsorption by up to 0.005 eV (0.2%), and more held layers by 0.08 eV (3.8%), where the percentages are of those energies' mean size. The moments lie in the slab's held underside, and the calculated crystal has none. They vary by a few μB a cell with the method and the k-mesh, at little cost in energy. r²SCAN+rVV10 would make the clean slab a stronger magnet, and 10 meV an atom lower than without spin, but that state isn't used.", "method": "Plane-wave PAW DFT. rev-vdW-DF2 made the structures and vibrations, from starts that learned potentials proposed, and r²SCAN+rVV10, optB88-vdW and RPBE are single points on those structures. optB88-vdW is close kin to rev-vdW-DF2, so their agreement shows little, and RPBE has no dispersion, so it binds large fragments too weakly. A star marks what is adsorbed. Each fragment is alone in its cell on a clean face, where a film that grows is crowded and rough. Energies are electronic, with no zero-point energy unless they say so. The slab is Ti54Si36, with its lowest 48 atoms held, in a cell of 1.44 nm² by 22.5 Å, with a dipole correction. Its k-mesh is 2×2 shifted for structures and 3×3 shifted for energies, which are extrapolated from a Gaussian smearing of 0.2 eV. Each energy had a search for lower electronic states. rev-vdW-DF2's also tested for a magnet, and the other methods have spin only where it found one. Free molecules and solids were relaxed in rev-vdW-DF2 too, in cells and meshes of their own, and each method has one cutoff for them and the slab. Atoms count as bonded within 1.22 times the sum of their covalent radii plus 0.1 Å, and hollows of different stacking aren't told apart. Wavenumbers are with the slab held still, so by the reduced mass the stretch of a bond to one of its atoms is too low, by up to about half where that atom is much the lighter.", "search": "The learned potential PET-MAD relaxed 40 starts, which were made by docking it at random sites. It then tried 16 changes to the lowest. Another learned potential relaxed 48 more starts. DFT relaxed 2 of the proposed structures.", "known_errors": ["Against 9 binding energies of H, O and small molecules on Ru, Rh and Ir, derived from measurements, the mean absolute error was 0.33 eV (29% of the mean size) in rev-vdW-DF2, 0.49 (43%) in r²SCAN+rVV10, 0.33 (29%) in optB88-vdW and 0.29 (25%) in RPBE. In rev-vdW-DF2, all of them were too strong. RPBE's error is mostly that of NH₃ and two alkanes, which it binds too weakly or not at all. In rev-vdW-DF2, 7 differences between them of over 0.2 eV (0.61 on average) were 25% off, and 100% had the right sign. So rev-vdW-DF2 missed our pass mark (0.2 eV and 25%, with differences under 50% off and 85% right in sign). Trends between faces are barely tested. No measured case had a halogen, a precursor or a large ligand, or was on Mo or a compound.", "A random 75 early fragments were searched again, about three times as hard and from another seed. In rev-vdW-DF2 that found a state over 0.1 eV lower (3% of a mean formation energy) in 6 of them, by at most 0.8 eV. The larger ones among them had had about 50 to 65 starts on PET-MAD, where later ones have 112."], "adsorption_energy_eV": {"reaction": "CO(g) → CO*", "rev-vdW-DF2": -2.62, "r²SCAN+rVV10": -2.76, "optB88-vdW": -2.53, "RPBE": -1.8, "range": "0.96 eV, 40% of their mean size (0.23 eV without RPBE)", "signs": "agree"}, "formation_energy_eV": {"reaction": "CH4(g) + H2O(g) → CO* + 3 H2(g)", "rev-vdW-DF2": 0.13, "r²SCAN+rVV10": 0.31, "optB88-vdW": 0.1, "RPBE": 0.92, "range": "0.82 eV, 225% of their mean size (0.21 eV without RPBE)", "signs": "agree"}, "desorption": {"about": "Whole, by detailed balance with an ideal gas, assuming that every collision sticks with no barrier, on 15 sites a nm². It may react sooner. The adsorbate's atoms vibrate harmonically on a rigid slab, with imaginary modes and those under 50 cm⁻¹ raised to that, which understates the entropy of what is loosely bound.", "°C": [200, 300, 400], "rev-vdW-DF2_zero_point_change_on_adsorbing_eV": 0.06, "free_energy_of_adsorption_at_10_Pa_eV": {"rev-vdW-DF2": [-1.4, -1.15, -0.9], "r²SCAN+rVV10": [-1.53, -1.28, -1.04], "optB88-vdW": [-1.31, -1.06, -0.81], "RPBE": [-0.57, -0.32, -0.08]}, "log10_rate_constant_per_s": {"rev-vdW-DF2": [-10.8, -6.0, -2.7], "r²SCAN+rVV10": [-12.2, -7.1, -3.6], "optB88-vdW": [-9.7, -5.1, -1.9], "RPBE": [-1.9, 1.3, 3.5], "range": [10.3, 8.4, 7.1], "range_without_RPBE": [2.5, 2.0, 1.7]}}, "in_rev-vdW-DF2": {"bonded": "C to 3 Ti; O to 2 Ti", "bonds_to_the_slab_Å": {"C1–Ti(s)": [1.92, 2.23, 2.23], "O2–Ti(s)": [2.21, 2.21]}, "own_bonds_Å": {"C1–O2": 1.29}, "bader_charge_e": -1.37, "bader_charges_e": {"C1": -0.21, "O2": -1.16}, "work_function_eV": {"clean": 4.54, "with_it": 4.69}, "d_band_centre_of_the_bonded_atoms_when_clean_eV": 0.95, "moment_of_the_cell_μB": {"clean": 2.07, "with_it": 1.28}, "largest_move_of_a_slab_atom_Å": 0.32, "wavenumbers_cm-1": "194 221 420 424 447 1323", "poses_and_their_eV_above_it_on_the_structures_mesh": [["C to 3 Ti; O to 2 Ti", 0.0], ["C to 1 Si and 2 Ti; O to 3 Ti", 0.53]], "structure_Å": "C1 0.00 0.00 1.00; O2 0.00 1.19 1.49; Ti(s) 0.00 -1.53 -0.14; Ti(s) -1.48 1.21 -0.15; Ti(s) 1.48 1.21 -0.15"}, "doubts": ["Some of these results are doubtful; see the notes after them."], "notes_on_the_results": {"doubts": ["It has no spin in r²SCAN+rVV10, which would make the slab a stronger magnet. Its energy includes rev-vdW-DF2's change with spin less the clean slab's, of -0.01 eV.", "It had the program's warning on its electronic state: unconfirmed state."]}, "run_times": ["a search for a fragment's poses with the learned potential PET-MAD (92 atoms): 214 s on 16 vCPUs (AMD EPYC).", "relaxations with a learned potential, and not DFT (92 atoms): 8 s on one shared H100.", "rev-vdW-DF2 relaxation of a slab, 3 runs (90 to 92 atoms): 360 to 811 s each on 16 vCPUs (AMD EPYC, Intel Xeon).", "rev-vdW-DF2 single point on a slab, with a search for lower electronic states, 5 runs (90 to 92 atoms): 99 to 2,165 s each on 16 vCPUs (AMD EPYC, Intel Xeon).", "r²SCAN+rVV10 single point on a slab, with a search for lower electronic states, 2 runs (90 to 92 atoms): 187 to 390 s each on 16 vCPUs (AMD EPYC, Intel Xeon).", "optB88-vdW single point on a slab, with a search for lower electronic states, 2 runs (90 to 92 atoms): 1,603 to 2,249 s each on 16 vCPUs (Intel Xeon).", "RPBE single point on a slab, with a search for lower electronic states, 2 runs (90 to 92 atoms): 799 to 941 s each on 16 vCPUs (AMD EPYC).", "rev-vdW-DF2 force constants of an adsorbate by finite differences in the DFT code (92 atoms): 1,854 s on 16 vCPUs (Intel Xeon)."]}